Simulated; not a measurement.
{"formula": "In2Sn", "space_group": "Fm-3m", "property": "orbital make-up of the electronic states", "method": {"name": "r²SCAN, with Löwdin's projections of the states", "program": "our DFT code", "known_error": "In our tests on 61 crystals, our DFT code and VASP agreed within 0.05 eV on a centre and 1 point on a share nine times in ten, but another choice of orbitals often changes a share by 10 to 60% of itself, and typically moves a centre by 0.1 eV, or by 0.3 for an early metal's d and 0.7 for a metal's p."}, "notes": ["Our DFT code projects the states on free atoms' orbitals, made orthogonal by Löwdin's method, and our own script averages over energy, so counts and shares are approximate.", "A shell's centre is the mean energy of the middle 80% of its filled states, over all its element's atoms, and its marks are the means around their 10% and 90% points. Its count includes its share of the bonds, so a formally empty shell has one too.", "Energies are from the Fermi level, and states are counted down to −17 eV. A shell may have gaps between its marks, so its centre is a mean and needn't be a level. Weight in a distant band can pull a mark far out, and the centre too.", "Densities of states are of both spins, and are converged to about 5%, except beside narrow peaks and in dips. Those at the Fermi level are averaged over about 0.1 eV, so beside a steep edge they take in its tail.", "The rest of the states lies in shells that aren't named, such as most elements' outer s, or in no orbital, as between the atoms.", "These states are calculated without spin–orbit coupling, which would split In 5p and Sn 5p.", "The remaining notes are on the crystal's structure and ground state.", "r²SCAN puts grey tin, the reference for Sn, about 0.1 eV per atom too far below white tin, the metal (against the real difference in Mehl et al., arXiv:2010.07168). So a metal's formation energy can be about 0.1 eV too high for each Sn atom, as our fit to measured intermetallics also finds, with a wide scatter. That changes its energy above the hull only where elemental Sn is a competing phase."], "values": {"filled_shells": {"In 5s": {"electrons_per_atom": 1.4, "centre_eV": -4.67, "lower_mark_eV": -8.5, "upper_mark_eV": -1.0}, "In 5p": {"electrons_per_atom": 1.6, "centre_eV": -3.71, "lower_mark_eV": -8.7, "upper_mark_eV": -0.8}, "Sn 5s": {"electrons_per_atom": 1.4, "centre_eV": -7.39, "lower_mark_eV": -9.6, "upper_mark_eV": -2.7}, "Sn 5p": {"electrons_per_atom": 2.7, "centre_eV": -3.34, "lower_mark_eV": -6.6, "upper_mark_eV": -0.9}}, "states_at_the_fermi_level_per_eV_per_atom": 0.22, "mean_states_per_eV_per_atom_in_ranges_from_the_fermi_level": {"−1.5 to 0 eV": 0.42, "−0.3 to 0 eV": null, "0 to 0.3 eV": null, "0 to 1.5 eV": 0.52}, "shares_at_the_fermi_level_percent": {"In 5p": 43, "In 5s": 23, "Sn 5p": 20, "Sn 5s": 11, "the rest": 3}, "states_at_the_fermi_level_per_eV_per_atom_of_its_element": {"In 5s": 0.076, "In 5p": 0.14, "Sn 5s": 0.069, "Sn 5p": 0.13}}, "structure": {"cell": {"a": 7.176}, "sites": [["In", "8c", 0.25, 0.25, 0.25], ["Sn", "4a", 0, 0, 0]], "relaxed_in": "r²SCAN", "starting_structure": "a calculated one from the Open Quantum Materials Database"}, "ground_state": {"method": "r²SCAN", "program": "our DFT code", "energy_above_hull_meV_per_atom": 68, "magnetic_order": "none"}, "notes_on_the_results": {"notes": ["No value is given for the mean density of states from −0.3 to 0 eV or from 0 to 0.3 eV, since the k-mesh may be too coarse for them.", "Within 1.5 eV of the Fermi level the density of states, per eV and atom and averaged over about 0.1 eV, is highest (0.80) at +0.50 eV. It stays above half of that from +0.28 to +1.38 eV."]}, "run_times": {"this_property": ["Our DFT code, r²SCAN single point with density of states (3 atoms, 9×9×9 k-mesh, 16×16×16 k-mesh for the density of states): 14 s on 4 vCPUs (Intel Xeon)."]}}